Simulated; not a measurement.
{"formula": "TaIrSe4", "space_group": "Pmn2_1", "property": "one free layer's structure and bands, and the energy to peel it off the crystal", "method": {"name": "r²SCAN+rVV10, with HSE06 for the gap that is marked so", "program": "dft", "known_error": "In our tests its exfoliation energies lay within the wide scatter of measurements for three crystals and 35% under the one measurement for a fourth, the gaps of 11 monolayers were on average a fifth narrower than tunnelling spectra give on a substrate (which itself narrows them), and the ionisation energies of three dichalcogenides were within 0.15 eV of the usual values on a substrate, so that with the narrow gaps their affinities came out 0.4 to 0.6 eV too large, while wide-gap BN's ionisation energy was 1.5 eV too small. Those tests were all without HSE06."}, "notes": ["The layer's other figures leave out spin–orbit coupling.", "The shortest contact between the crystal's layers is Se–Se.", "The layer was relaxed with about 14 Å of vacuum between its images, keeping its symmetry, and wasn't tested for distortions or unstable vibrations. Its cell is converged to about 0.3% by its stress, with any steps made between relaxations in fixed cells.", "The space group and the ground state are the bulk crystal's, as are the sizes of the errors in the later notes, though their warnings about the method hold for the layer too."], "caution": "Some of these results are doubtful; see the notes after them.", "values": {"exfoliation_energy_meV_per_Å2": 21.9, "exfoliation_energy_meV_per_atom": 77, "layer_band_gap_eV": 0.41, "layer_gap_is_direct": true, "layer_valence_top_at": "Γ", "layer_conduction_bottom_at": "Γ", "layer_band_gap_hse06_eV": 0.79, "layer_band_gap_with_spin_orbit_eV": 0.33, "layer_ionisation_energy_eV": 5.32, "layer_electron_affinity_eV": 4.91, "layer_magnetic_order": "none", "layer_thickness_between_outermost_nuclei_Å": 3.57, "layer_strain_when_freed_percent": {"least": -0.2, "greatest": -0.1}, "layer_spacing_in_the_crystal_Å": 6.25, "shortest_contact_between_layers_Å": 3.64}, "structure": {"free_layer": {"layer_group_in_its_standard_setting": "p2_1/m11", "cell": {"a": 3.593, "b": 11.692, "gamma": 90.0}, "columns": ["element", "x", "y", "height_Å"], "atoms": [["Ir", 0.75, 0.3591, -0.032], ["Ir", 0.25, 0.6409, 0.032], ["Ta", 0.75, 0.8429, -0.057], ["Ta", 0.25, 0.1571, 0.057], ["Se", 0.25, 0.7903, -1.783], ["Se", 0.25, 0.3038, -1.698], ["Se", 0.75, 0.0465, -1.365], ["Se", 0.75, 0.5451, -1.289], ["Se", 0.25, 0.4549, 1.289], ["Se", 0.25, 0.9536, 1.365], ["Se", 0.75, 0.6962, 1.698], ["Se", 0.75, 0.2097, 1.783]], "relaxed_in": "r²SCAN+rVV10"}, "bulk_crystal": {"cell": {"a": 3.6, "b": 11.702, "c": 12.495}, "sites": [["Ir", "2a", 0, 0.0337, 0], ["Ir", "2a", 0, 0.2483, 0.4945], ["Ta", "2a", 0, 0.5509, 1.0028], ["Ta", "2a", 0, 0.7644, 0.4941], ["Se", "2a", 0, 0.062, 0.3943], ["Se", "2a", 0, 0.1839, 0.856], ["Se", "2a", 0, 0.3467, 0.1079], ["Se", "2a", 0, 0.3966, 0.6408], ["Se", "2a", 0, 0.5605, 0.3904], ["Se", "2a", 0, 0.6961, 0.8612], ["Se", "2a", 0, 0.8476, 0.0996], ["Se", "2a", 0, 0.9121, 0.6337]], "relaxed_in": "r²SCAN+rVV10", "starting_structure": "a guess, made by putting other elements into another crystal's structure, and relaxing or resizing it with learned potentials"}}, "ground_state": {"method": "r²SCAN+rVV10", "program": "dft", "energy_above_hull_meV_per_atom": 0, "magnetic_order": "none"}, "notes_on_the_results": {"notes": ["Where the edges lie is less sure than the gap, since other valleys may come close.", "In HSE06, by the DFT code, at the same positions and without spin–orbit coupling, the layer's gap is 0.79 eV, direct or nearly so. The crystal's gap in HSE06 is 0.71 eV.", "In the DFT code's r²SCAN+rVV10, the layer's gap is 0.33 eV with spin–orbit coupling and 0.41 eV without. The gaps alone don't show whether it has inverted the bands.", "The remaining notes are on the crystal's structure and ground state.", "The ground state's band edges weren't searched for again with spin–orbit coupling, so its gap with that may be too wide.", "In r²SCAN+rVV10, a gap as narrow as this crystal's is often half the real one, or less."]}, "run_times": {"this_property": ["r²SCAN+rVV10 single point, 8 runs (24 atoms, 81 k-points): 22 to 48 s each on 16 vCPUs (AMD EPYC), summing to 5.0 min.", "r²SCAN+rVV10 single point, 3 runs (12 atoms, cell with vacuum): from 18 s (20 k-points) to 22 s (27 k-points) on 4 vCPUs (AMD EPYC), summing to 61 s.", "r²SCAN+rVV10 relaxation in a fixed cell, 4 runs (12 atoms, 27 k-points, cell with vacuum): from 15 s (5 steps) to 17 s (4 steps) on 16 vCPUs (AMD EPYC), summing to 64 s.", "r²SCAN+rVV10 single point with band energies, 4 runs (12 atoms, 27 k-points, cell with vacuum): from 12 s (bands at 24 k-points) to 29 s (bands at 76 k-points) on 16 vCPUs (AMD EPYC), summing to 79 s.", "HSE06 single point with band energies, 2 runs: 21 s (12 atoms, 10 k-points, bands at 2 k-points, cell with vacuum) and 65 s (24 atoms, 32 k-points, bands at 1 k-point) on 32 vCPUs (AMD EPYC).", "HSE06 single point, 2 runs: 22 s (12 atoms, 10 k-points, cell with vacuum) and 55 s (24 atoms, 32 k-points) on 32 vCPUs (AMD EPYC).", "r²SCAN+rVV10+SOC single point with band energies, 2 runs (12 atoms, 20 k-points, cell with vacuum): 24 s (with a search for the band edges over many further k-points) and 25 s (bands at 12 k-points) on 16 vCPUs (AMD EPYC).", "Together these used 3.7 vCPU-hours."]}}